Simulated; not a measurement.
{"formula": "K2Cu(SeO4)2·6H2O", "space_group": "P2_1/c", "property": "refractive index and optical absorption", "method": {"name": "r²SCAN by independent particles, moved to HSE06's gap, without excitons, local fields, phonons or spin–orbit coupling", "program": "dft", "known_error": "We have no test on magnets, and in our tests on 54 other crystals with direct gaps over 1.2 eV, it missed the refractive index measured below the gap by 3% on average."}, "notes": ["The onsets share the error of HSE06's gap. In our tests on nine magnetic oxides of copper, HSE06's gap was always wider than the measured one, by 1.4 eV on average.", "The remaining notes are on the crystal's structure and ground state.", "r²SCAN can choose the wrong magnetic order, or give one to a crystal that really has none."], "caution": "Some of these results are doubtful; see the notes after them.", "values": {"refractive_index_at_long_wavelengths": 1.5, "electronic_permittivity": 2.26, "refractive_index_at_589_nm": 1.51, "refractive_index_at_589_nm_by_polarisation": {"at 25° from a": 1.51, "along b": 1.51, "at 12° from c": 1.52}, "birefringence_at_long_wavelengths": 0.012, "birefringence_at_589_nm": 0.013, "abbe_number": 82, "onset_of_direct_absorption_at_1_per_μm_eV": 6.27, "onset_above_band_gap_eV": 1.67, "onset_of_direct_absorption_at_10_per_μm_eV": 8.02, "direct_absorption_at_589_nm_per_μm": 0, "efficiency_of_an_ideal_solar_cell_0.5_μm_thick_by_direct_absorption_percent": 0.0}, "measured": ["Measured: size of the birefringence 0.0248 (monoclinic Tutton's salt, single crystal, at 589 nm)."], "structure": {"cell": {"a": 6.344, "b": 12.225, "c": 9.08, "beta": 102.75}, "sites": [["K", "4e", 0.3478, 0.1634, 0.6478], ["Cu", "2a", 0, 0, 0], ["H", "4e", 0.0078, 0.1859, 0.8714], ["H", "4e", 0.0765, 0.5979, 0.7562], ["H", "4e", 0.1181, 0.1293, 0.268], ["H", "4e", 0.3279, 0.0887, 0.2231], ["H", "4e", 0.3077, 0.5546, 0.3858], ["H", "4e", 0.3156, 0.6355, 0.5222], ["Se", "4e", 0.2638, 0.6373, 0.0739], ["O", "4e", 0.0194, 0.6781, 0.0855], ["O", "4e", 0.0325, 0.1107, 0.8391], ["O", "4e", 0.1875, 0.1221, 0.1827], ["O", "4e", 0.2555, 0.5718, 0.9148], ["O", "4e", 0.2779, 0.5596, 0.4879], ["O", "4e", 0.368, 0.5555, 0.2156], ["O", "4e", 0.4233, 0.7449, 0.0815]], "relaxed_in": "r²SCAN", "starting_structure": "a measured one from the Crystallography Open Database"}, "ground_state": {"method": "r²SCAN", "program": "dft", "energy_above_hull_meV_per_atom": 0, "magnetic_order": "ferromagnetic", "kind_of_order_is_decided_in_this_method": false}, "notes_on_the_results": {"notes": ["Every transition is moved up by 3.12 eV, which makes the least direct gap 4.62 eV, as in HSE06. That is also its band gap, to within 0.02 eV.", "The transition across r²SCAN's least direct gap, at Γ, is forbidden or nearly so: its Kane energy 2|p|²/m is under 0.01 eV. No transition at that point up to 3.0 eV higher has a mean Kane energy of 1 eV.", "Direct absorption that is under 1 per μm, but can still matter in a thick piece, begins at the least direct gap of 4.62 eV.", "Some polarisation reaches 1 per μm at 5.81 eV, but from 5.88 to 6.25 eV none does, and only at 6.30 eV do they all. The first polarisation lies at 6° from a and the last at 39° from a, 33° apart. In between, the strongest absorption falls back to 0.00 per μm, at 6.06 eV.", "Up to 12 eV, the mean ε₂, smoothed by 0.1 eV, has peaks of 0.31 at 8.1 eV and 2.1 at 10.3 eV.", "The shift exceeds the gap that it corrects, so the strength of the absorption near the edge is uncertain. Where that absorption is strong, the index is uncertain too, even at long wavelengths. In a magnet one shift for all transitions is crude, and those within an ion's own shell, which colour many such crystals, are missing.", "A weaker band lies below the main absorption, and the onset at 1 per μm may be either's.", "The remaining notes are on the crystal's structure and ground state.", "The magnetic order is undecided, since the lowest states are too close to rank with confidence.", "Without a U, the gap in r²SCAN of a compound with moments on an open d shell can be several times too narrow."]}, "run_times": {"this_property": ["HSE06 single point with band energies (62 atoms, 12 k-points, bands at 6 k-points, spin-polarised): 83 s on 32 vCPUs (Intel Xeon).", "r²SCAN single point with independent-particle optics (62 atoms, 72 k-points, 36-point k-mesh for the optics, 325 bands, k·p interpolation between the k-points, spin-polarised): 69 s on 16 vCPUs (AMD EPYC).", "r²SCAN single point with independent-particle optics (62 atoms, 72 k-points, 1 k-point for the optics, 76 empty bands, spin-polarised): 3.1 min on 16 vCPUs (Intel Xeon).", "Together these used 1.9 vCPU-hours."]}}